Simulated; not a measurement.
{"fragment": "MoO2Br2", "formula": "MoO2Br2", "face": "hexagonal MoSi₂(10-11)", "about": "Part of a network of reactions for the thermal atomic layer deposition of MoSi2 on itself. The slab was cut from the crystal at rev-vdW-DF2's lattice (a = 4.612, c = 6.600 Å), and is 6.8 Å thick, with its lowest 45% of atoms held and Si outermost. In rev-vdW-DF2 it had the lowest surface energy, by only 0.7%, of 24 endings of 6 low-index faces that aren't polar, each in its smallest cell, at chemical potentials midway between those of the film's equilibria with its two neighbouring solids. In rev-vdW-DF2's tests of this slab with Cl, CO and an adatom, a finer k-mesh than the energies' moved an energy of adsorption by up to 0.02 eV (1.5%), a wider cell (where the site was the same) by 0.02 eV (1.3%), and more held layers by 0.03 eV (2.0%), where the percentages are of those energies' mean size. The solid MoSi2 of a cycle's reactions is the usual form, against which this one's static energy is +0.028 eV an atom in rev-vdW-DF2. The film is taken to be this form of the crystal, though it may grow in another, or be amorphous.", "method": "Plane-wave PAW DFT. rev-vdW-DF2 made the structures and vibrations, from starts that learned potentials proposed, and r²SCAN+rVV10, optB88-vdW and RPBE are single points on those structures. optB88-vdW is close kin to rev-vdW-DF2, so their agreement shows little, and RPBE has no dispersion, so it binds large fragments too weakly. A star marks what is adsorbed. Each fragment is alone in its cell on a clean face, where a film that grows is crowded and rough. Energies are electronic, with no zero-point energy unless they say so. The slab is Mo18Si42, with its lowest 27 atoms held, in a cell of 1.07 nm² by 22.5 Å, with a dipole correction. Its k-mesh is 2×2 shifted for structures and 3×3 for energies, which are extrapolated from a Gaussian smearing of 0.2 eV. Each energy had a search for lower electronic states. rev-vdW-DF2's also tested for a magnet, and the other methods have spin only where it found one. Free molecules and solids were relaxed in rev-vdW-DF2 too, in cells and meshes of their own, and each method has one cutoff for them and the slab. Atoms count as bonded within 1.22 times the sum of their covalent radii plus 0.1 Å, and hollows of different stacking aren't told apart. Wavenumbers are with the slab held still, so by the reduced mass the stretch of a bond to one of its atoms is too low, by up to about half where that atom is much the lighter.", "search": "The learned potential PET-MAD relaxed 112 starts, which were made by bringing the free molecule down onto the face, and as that could put its centre on the slab, 72 more that were docked. It then tried 96 changes to the lowest. Another learned potential relaxed 144 more starts. DFT relaxed 3 of the proposed structures.", "known_errors": ["Against 9 binding energies of H, O and small molecules on Ru, Rh and Ir, derived from measurements, the mean absolute error was 0.33 eV (29% of the mean size) in rev-vdW-DF2, 0.49 (43%) in r²SCAN+rVV10, 0.33 (29%) in optB88-vdW and 0.29 (25%) in RPBE. In rev-vdW-DF2, all of them were too strong. RPBE's error is mostly that of NH₃ and two alkanes, which it binds too weakly or not at all. In rev-vdW-DF2, 7 differences between them of over 0.2 eV (0.61 on average) were 25% off, and 100% had the right sign. So rev-vdW-DF2 missed our pass mark (0.2 eV and 25%, with differences under 50% off and 85% right in sign). Trends between faces are barely tested. No measured case had a halogen, a precursor or a large ligand, or was on Mo or a compound.", "In all 26 whole reactions that were checked against tabulated enthalpies (of metal halides, carbonyls and RuO₄), all four methods put the way from the gaseous precursor to the film too far uphill, by a mean 1.6 to 1.9 eV a molecule (47% to 57% of the mean size). Their spread doesn't show this error, and how it's shared among the steps is unknown.", "A random 75 early fragments were searched again, about three times as hard and from another seed. In rev-vdW-DF2 that found a state over 0.1 eV lower (3% of a mean formation energy) in 6 of them, by at most 0.8 eV. The larger ones among them had had about 50 to 65 starts on PET-MAD, where later ones have 112."], "first_starts_that_became_something_else_on_PET-MAD": {"MoO2Br* + Br*": 11}, "adsorption_energy_eV": {"reaction": "MoO2Br2(g) → MoO2Br2*", "rev-vdW-DF2": -3.4, "r²SCAN+rVV10": -3.88, "optB88-vdW": -3.41, "RPBE": -1.6, "range": "2.28 eV, 74% of their mean size (0.48 eV without RPBE)", "signs": "agree"}, "formation_energy_eV": {"reaction": "Mo(solid) + 2 HBr(g) + 2 H2O(g) → MoO2Br2* + 3 H2(g)", "rev-vdW-DF2": -4.04, "r²SCAN+rVV10": -4.34, "optB88-vdW": -4.38, "RPBE": -2.48, "range": "1.90 eV, 50% of their mean size (0.34 eV without RPBE)", "signs": "agree"}, "desorption": {"about": "Whole, by detailed balance with an ideal gas, assuming that every collision sticks with no barrier, on 15 sites a nm². It may react sooner. The adsorbate's atoms vibrate harmonically on a rigid slab, with imaginary modes and those under 50 cm⁻¹ raised to that, which understates the entropy of what is loosely bound.", "°C": [200, 300, 400], "rev-vdW-DF2_zero_point_change_on_adsorbing_eV": 0.02, "free_energy_of_adsorption_at_10_Pa_eV": {"rev-vdW-DF2": [-1.95, -1.66, -1.37], "r²SCAN+rVV10": [-2.43, -2.13, -1.84], "optB88-vdW": [-1.96, -1.66, -1.38], "RPBE": [-0.15, 0.14, 0.43]}, "log10_rate_constant_per_s": {"rev-vdW-DF2": [-17.1, -11.0, -6.7], "r²SCAN+rVV10": [-22.2, -15.1, -10.2], "optB88-vdW": [-17.2, -11.0, -6.7], "RPBE": [2.1, 4.9, 6.8], "range": [24.3, 20.0, 17.0], "range_without_RPBE": [5.1, 4.1, 3.5]}}, "in_rev-vdW-DF2": {"bonded": "Mo to 2 Mo and 3 Si; Br to 1 Si; O to 1 Mo and 1 Si; O to 1 Si", "bonds_to_the_slab_Å": {"Mo1–Si(s)": [2.54, 2.93, 3.1], "Mo1–Mo(s)": [2.86, 2.95], "Br3–Si(s)": [2.32], "O4–Si(s)": [1.74], "O4–Mo(s)": [2.15], "O5–Si(s)": [1.69]}, "own_bonds_Å": {"Mo1–Br2": 2.46, "Mo1–Br3": 2.88, "Mo1–O4": 1.96, "Mo1–O5": 1.93}, "bader_charge_e": -2.22, "bader_charges_e": {"Mo1": 1.37, "Br2": -0.43, "Br3": -0.56, "O4": -1.3, "O5": -1.3}, "work_function_eV": {"clean": 5.07, "with_it": 5.05}, "d_band_centre_of_the_bonded_atoms_when_clean_eV": -0.19, "largest_move_of_a_slab_atom_Å": 0.52, "wavenumbers_cm-1": "41 46 63 85 105 140 178 184 266 269 330 422 493 605 611", "poses_and_their_eV_above_it_on_the_structures_mesh": [["Mo to 2 Mo and 3 Si; Br to 1 Si; O to 1 Mo and 1 Si; O to 1 Si", 0.0], ["Mo to 2 Mo and 3 Si; Br to 1 Si; O to 1 Si; O to 1 Mo and 1 Si", 0.31]], "structure_Å": "Mo1 0.00 0.00 0.96; Br2 0.60 1.54 2.79; Br3 2.12 -1.59 2.08; O4 -1.72 0.83 0.54; O5 -0.94 -1.68 0.98; Mo(s) 0.60 -1.03 -1.74; Mo(s) -0.77 1.79 -1.14; Si(s) 1.68 1.24 -0.48; Si(s) -1.50 -2.29 -0.49; Si(s) 2.49 -1.07 -0.15; Si(s) -3.32 0.31 0.12"}, "run_times": ["a search for a fragment's poses with the learned potential PET-MAD (65 atoms): 764 s on 16 vCPUs (Intel Xeon).", "relaxations with a learned potential, and not DFT (65 atoms): 15 s on one shared H100.", "rev-vdW-DF2 relaxation of a slab, 4 runs (60 to 65 atoms): 35 to 154 s each on 16 vCPUs (AMD EPYC, Intel Xeon).", "rev-vdW-DF2 single point on a slab, with a search for lower electronic states, 3 runs (60 to 65 atoms): 17 to 396 s each on 16 vCPUs (AMD EPYC, Intel Xeon).", "r²SCAN+rVV10 single point on a slab, with a search for lower electronic states, 2 runs (60 to 65 atoms): 61 to 124 s each on 16 vCPUs (AMD EPYC).", "optB88-vdW single point on a slab, with a search for lower electronic states, 2 runs (60 to 65 atoms): 45 to 101 s each on 16 vCPUs (Intel Xeon).", "RPBE single point on a slab, with a search for lower electronic states, 2 runs (60 to 65 atoms): 21 to 34 s each on 16 vCPUs (Intel Xeon).", "rev-vdW-DF2 force constants of an adsorbate by finite differences in the DFT code (65 atoms): 491 s on 16 vCPUs (Intel Xeon)."]}